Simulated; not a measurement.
{"formula": "YZnAsO", "space_group": "P4/nmm", "property": "self-trapping of a carrier as a small polaron", "of": {"carrier": "hole"}, "method": {"name": "r²SCAN supercell at one k-point, searched from several distortions in PBEsol, with the carrier's self-interaction avoided by taking its energy from an orbital of the distorted, neutral cell and its forces from a run with a twentieth of it", "program": "VASP 6.6.1, with our DFT code for the permittivities", "known_error": "In 34 cases in oxides and halides, of which only three were free holes, it agreed with measurement on whether a carrier traps itself."}, "notes": ["A starting distortion around a single atom was calculated for As and O, and for no other element. The valence-band top is mixed with Zn's 3d levels, which r²SCAN puts too high. That favours a free hole, so a hole that would trap itself may have been missed.", "The remaining notes are on the crystal's structure and ground state.", "The gap in r²SCAN is typically 20 to 30% too narrow, by our tests."], "values": {"trapping_energy_eV": 0.0}, "structure": {"origin_choice": 2, "cell": {"a": 3.938, "c": 8.88}, "sites": [["Y", "2c", 0.25, 0.25, 0.3783], ["Zn", "2a", 0.75, 0.25, 0], ["As", "2c", 0.25, 0.25, 0.8197], ["O", "2b", 0.75, 0.25, 0.5]], "relaxed_in": "r²SCAN", "starting_structure": "a calculated one from the Materials Project"}, "ground_state": {"method": "r²SCAN", "program": "our DFT code", "energy_above_hull_meV_per_atom": 0, "magnetic_order": "none"}, "notes_on_the_results": {"notes": ["The supercell has 64 atoms, and its images lie 11.1 Å apart. In that cell, at one mean-value k-point, away from Γ, VASP relaxed three starting distortions with PBEsol, in which none bound the hole, and then the likeliest of them with r²SCAN. In r²SCAN, at that k-point, the undistorted cell's highest filled orbital is 69% on As, 16% on Zn and 11% on Y, counting only what lies within spheres about the atoms.", "No self-trapped hole was found. From the likeliest starting structure it spread too far to count as localised in both functionals, even when the forces that it exerts on the atoms were artificially increased. So the trapping energy is given as 0. A large polaron, wider than the cell, isn't ruled out."]}, "run_times": {"this_property": ["Our DFT code, r²SCAN single point (8 atoms, 64 k-points): 6 s on 4 vCPUs (AMD EPYC).", "Our DFT code, r²SCAN DFPT Γ-point phonons, permittivity and Born charges with their ground state (8 atoms, 100 k-points, 500-point k-mesh for the density and further k-points of its own for the field's response): 59 s on 16 vCPUs (AMD EPYC)."]}}